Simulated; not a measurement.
{"formula": "GaMoSbO6", "space_group": "P4_2nm", "property": "refractive index and optical absorption", "method": {"name": "r²SCAN by independent particles, moved to HSE06's gap, without excitons, local fields, phonons or spin–orbit coupling", "program": "dft", "known_error": "We have no test on magnets, and in our tests on 54 other crystals with direct gaps over 1.2 eV, it missed the refractive index measured below the gap by 3% on average."}, "notes": ["Spin–orbit coupling, which is left out, may change the gap and this spectrum.", "The onsets share the error of HSE06's gap. In our one test on a magnet of a 4d or 5d metal HSE06's gap was about 2 eV wider than the measured one, and in 44 magnetic insulators of 3d metals it missed by 0.7 eV on average.", "The remaining notes are on the crystal's structure and ground state.", "r²SCAN can choose the wrong magnetic order, or give one to a crystal that really has none."], "caution": "Some of these results are doubtful; see the notes after them.", "structure": {"cell": {"a": 4.621, "c": 9.297}, "sites": [["Ga", "2a", 0, 0, 0], ["Mo", "2a", 0, 0, 0.3324], ["Sb", "2a", 0, 0, 0.6658], ["O", "4c", 0.194, 0.194, 0.8331], ["O", "4c", 0.1958, 0.1958, 0.1629], ["O", "4c", 0.1976, 0.1976, 0.5016]], "relaxed_in": "r²SCAN", "starting_structure": "a calculated one from the Alexandria database"}, "values": {"refractive_index_at_long_wavelengths": 2.22, "electronic_permittivity": 4.95, "refractive_index_at_589_nm": 2.68, "refractive_index_at_589_nm_by_polarisation": {"across c": 2.65, "along c": 2.78}, "birefringence_at_long_wavelengths": 0.181, "birefringence_at_589_nm": 0.313, "abbe_number": null, "onset_of_direct_absorption_at_1_per_μm_eV": 2.0, "onset_above_band_gap_eV": 0.13, "onset_of_direct_absorption_at_10_per_μm_eV": 2.07, "direct_absorption_at_589_nm_per_μm": 16, "efficiency_of_an_ideal_solar_cell_0.5_μm_thick_by_direct_absorption_percent": 20.0}, "ground_state": {"method": "r²SCAN", "program": "dft", "energy_above_hull_meV_per_atom": 60, "magnetic_order": "antiferromagnetic"}, "notes_on_the_results": {"notes": ["Every transition is moved up by 1.39 eV, which makes the least direct gap 2.00 eV, as in HSE06. The band gap in HSE06 is 1.87 eV, and without phonons nothing is absorbed between the two.", "The transition across r²SCAN's least direct gap is weak: its Kane energy 2|p|²/m is 0.02 eV, as a mean over polarisations (0.00 across c and 0.06 along c). That is summed over the 2 transitions within about 0.03 eV of the lowest. No transition at that point up to 3.0 eV higher has a mean Kane energy of 1 eV. But absorption is strong just above that gap, so the transition across the least direct gap doesn't describe the edge.", "The polarisations' onsets lie close together: their spread, from where one reaches 1 per μm to where all do, is 0.02 eV.", "Up to 9 eV, the mean ε₂, smoothed, has 5 peaks, of which the lowest in energy and the most prominent are 2.3 at 2.1 eV, 2.1 at 3.6 eV, 3.4 at 5.3 eV and 4.3 at 6.6 eV.", "Light of 589 nm lies above the direct gap, so the index there is the real part of a complex one, which we haven't tested and which can change fast with the wavelength. The mean index doesn't rise from 656 nm to 486, where it is 2.47 and 2.27, so it has no Abbe number.", "Sunlight (AM1.5G) offers 17.8 mA/cm² above the band gap of 1.87 eV, of which a film 500 nm thick on a mirror, with no reflection at its front, absorbs 13.9 by direct transitions. With only the radiative loss of a perfect absorber with that gap, a film's efficiency would be 20.0%. That is as uncertain as the absorption near the edge.", "The shift exceeds the gap that it corrects, so the strength of the absorption near the edge is uncertain. Where that absorption is strong, the index is uncertain too, even at long wavelengths. In a magnet one shift for all transitions is crude, and those within an ion's own shell, which colour many such crystals, are missing. Its magnetic order, with its orbitals, has less symmetry than the given structure, and so adds to any difference between polarisations. Domains, or warmth, would average that part out. If p, d or f levels of Sb form a band edge, spin–orbit coupling mixes them, which can brighten a weak or forbidden transition, though not one that parity forbids.", "The order of its spins splits polarisations that the given structure makes alike, so the spread of the onsets is unsure, and the birefringence may owe something to that order.", "HSE06 can hold up moments and open a false gap in a compound of a 4d or 5d metal that is really a metal, as many ruthenates and molybdates are.", "The remaining notes are on the crystal's structure and ground state.", "In its magnetic order, a distortion strains the crystal by up to 0.6% and shifts atoms by up to 0.02 Å, which is averaged out in the structure that is given.", "Without a U, the gap in r²SCAN of a compound with moments on an open d shell can be several times too narrow."]}, "run_times": {"this_property": ["HSE06 single point with band energies (36 atoms, 20 k-points, bands at 7 k-points, spin-polarised): 4.2 min on 16 vCPUs (AMD EPYC).", "r²SCAN single point with independent-particle optics, 2 runs (36 atoms, 96 k-points, spin-polarised): 94 s (1 k-point for the optics, 64 empty bands) and 43 min (113 empty bands) on 16 vCPUs (AMD EPYC).", "Together these used 13 vCPU-hours."]}}